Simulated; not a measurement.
{"formula": "IrSbAs", "space_group": "P2_1/c", "property": "point defect", "of": {"defect": "N on As's site"}, "method": {"name": "HSE06 supercell at one k-point, with the atoms held where r²SCAN left them after a search in PBEsol, and corrected for its size", "program": "VASP 6.6.1, with our DFT code for the band gap and the permittivities, our DFT code for the step to the valence-band top, and pydefect 0.10.1 for the correction", "known_error": "This sort of defect wasn't checked systematically, but donors' levels deeper than 0.1 eV were 0.3 eV from measured ones on average, and anion vacancies' 0.5 eV. Any check of this hybrid's levels against measurement, here or in the notes, used r²SCAN's step from the supercell's highest filled level to the valence-band top. None was repeated with the hybrid's own step, which is used here. That step is calculated in our DFT code, and is taken to be the same in VASP."}, "notes": ["Charges from +2 to −2 were calculated, in a supercell of 48 atoms whose images lie 9.5 Å apart. There, at one mean-value k-point, away from Γ, VASP relaxed 16 defect structures with PBEsol, and then, with r²SCAN, the best at each charge that the defect held. A relaxation stops, often at its first step in the second functional, once it is predicted to gain under 4 meV more in the first or 8 meV in the second, and that gain is counted. One that runs out of steps may have up to 50 meV left. The size correction (after Kumagai and Oba) uses a static permittivity of 26 to 28 by axis.", "An electron that might trap itself beside it wasn't sought. Only the nearest neighbours are listed, so longer bonds may be left out."], "caution": "Some of these results are doubtful; see the notes after them.", "structure": {"cell": {"a": 6.383, "b": 6.344, "c": 6.442, "beta": 113.64}, "sites": [["Ir", "4e", 0.2153, 0.008, 0.204], ["Sb", "4e", 0.3459, 0.6276, 0.1301], ["As", "4e", 0.1524, 0.136, 0.8226]], "relaxed_in": "r²SCAN", "starting_structure": "a calculated one from the Alexandria database"}, "values": {"host_band_gap_eV": 1.27, "stable_charges": null, "transition_levels": [{"charges": "+1/0", "above_valence_band_eV": 0.05, "below_conduction_band_eV": 1.22}]}, "ground_state": {"method": "r²SCAN", "program": "our DFT code", "energy_above_hull_meV_per_atom": 0, "magnetic_order": "none"}, "notes_on_the_results": {"notes": ["VASP then ran HSE06 on four of the defect's structures and on the perfect cell, with the atoms held. Those are the states that were stable in r²SCAN or might become so, and the hybrid hasn't tested any other charge. The valence-band top is the perfect cell's highest level, moved by HSE06's own step from its k-point to the true top, and the gap of 1.3 eV is HSE06's by our DFT code. These values leave out spin–orbit coupling, which narrows the ground state's gap by 0.05 eV. The step from the perfect cell's highest filled level to the valence-band top is 0.23 eV, by two HSE06 runs in our DFT code on r²SCAN's structures: the perfect supercell at its one k-point, and the crystal's own cell on a k-mesh. Having only one k-point shifts that level, usually downwards through the exact exchange, and counting the step from it cancels that error.", "A carrier is widely spread in the hybrid. In so small a cell its exchange with itself and the size correction then make its level too deep, so that isn't settled.", "A charge of −2 isn't counted, since its last carriers are probably the band's own, which only so small a cell holds near the defect.", "As the Fermi level rises through the gap, the defect's charge seems to go from +1 to 0, then −2. (+1/0) lies 0.05 eV above the valence-band top and 1.22 eV below the conduction-band bottom. (0/−2) isn't settled, and came out 1.22 eV above the valence-band top and 0.05 eV below the conduction-band bottom. It takes more than one electron at once, and there the charge −1 lies at most 0.05 eV higher (which is what a free electron adds to the charge of 0), so the size of any negative U isn't known.", "Counting from the valence-band top, the study from r²SCAN's energies, in the same gap, has no level in the gap.", "At a charge of 0, it has 3 Ir at 2.15 to 2.65 Å and 1 Sb at 2.32 Å, where As had 3 Ir at 2.46 Å and 1 Sb at 2.66 Å. At a charge of +1, with one unpaired electron and 50% of the atoms' spin on one N, it has 2 Ir at 2.06 to 2.09 Å and 1 Sb at 2.30 Å, where As had 3 Ir at 2.46 Å and 1 Sb at 2.66 Å (of which 1 Ir is now 3.05 Å away), and lies 0.5 Å off the site. At a charge of −2, it has 2 Ir at 2.16 Å and 1 Sb at 2.33 Å, where As had 3 Ir at 2.46 Å and 1 Sb at 2.66 Å (of which 1 Ir is now 2.74 Å away), and lies 0.3 Å off the site.", "At a charge of −2 a carrier has a wide orbital, which in so small a cell gains up to 0.14 eV too much by exchange with itself, so it may be bound that much less.", "That near the conduction-band bottom, and at so high a charge, (0/−2) may not lie in the gap at all, given the error of the correction for the cell's size.", "The level (+1/0) lies so near the valence-band top that the charge +1 may not be stable.", "The remaining notes are on the crystal's structure and ground state.", "Without spin–orbit coupling, a narrow gap in r²SCAN of a compound of Sb, Te, Hg or Tl can be too wide as well as too narrow."]}, "run_times": {"this_property": ["Our DFT code, r²SCAN single point (12 atoms, 40 k-points): 13 s on 4 vCPUs (AMD EPYC).", "Our DFT code, HSE06 single point with band energies (12 atoms, 72 k-points, bands at 5 k-points): 4.0 min on 16 vCPUs (AMD EPYC).", "Our DFT code, r²SCAN single point with band energies (12 atoms, 80 k-points, bands at 4 k-points): 13 s on 4 vCPUs (AMD EPYC).", "Our DFT code, r²SCAN DFPT Γ-point phonons, permittivity and Born charges with their ground state (12 atoms, 96 k-points, 490-point k-mesh for the density and further k-points of its own for the field's response): 3.8 min on 16 vCPUs (AMD EPYC).", "pydefect, finite-size charge corrections, 20 runs: 1 to 3 s each on 4 vCPUs, summing to 40 s.", "Our DFT code, HSE06 single point of the perfect supercell for the step to the valence-band top (48 atoms, 1 k-point): 17 s on 16 vCPUs (Intel Xeon).", "Our DFT code, HSE06 single point with band edges for the step to the valence-band top (12 atoms, 100 k-points): 46 s on 16 vCPUs (Intel Xeon).", "Its runs, timed or not, include those on the perfect crystal, and the semilocal search for the defect's structures."]}}